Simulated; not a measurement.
{"formula": "Zn3SnSb3", "space_group": "R-3", "property": "relaxed structure and formation energy", "method": {"name": "r²SCAN+rVV10", "program": "dft"}, "notes": ["A learned potential took the relaxation's first steps, and DFT finished it. No distortion of lower symmetry was looked for, except any that an order of spins or orbitals brings, so the crystal may be unstable against one.", "The values with spin–orbit coupling rest on a further run, with no atom moved. All the others leave it out.", "The hull is built from a list of measured and predicted phases of these elements, in the same method. Most of those were relaxed by a learned potential and then loosely by DFT, which in a few left the potential's cell as it was.", "The states at the Fermi level are averaged over about 0.1 eV.", "The formation energy is relative to hcp Zn, grey Sn and rhombohedral Sb.", "Our list of phases has no other structure of this formula, so none was compared."], "values": {"formation_energy_eV_per_atom": 0.035, "energy_above_hull_meV_per_atom": 98, "cohesive_energy_eV_per_atom": 2.38, "band_gap_eV": 0.0, "states_at_fermi_level_per_eV_per_atom": 0.29, "unenhanced_sommerfeld_coefficient_mJ_per_K2_per_mol_of_atoms": 0.68, "density_g_per_cm3": 6.34, "volume_Å3_per_atom": 25.43, "magnetic_order": "none", "formation_energy_with_spin_orbit_eV_per_atom": 0.034, "band_gap_with_spin_orbit_eV": 0.0, "states_at_fermi_level_with_spin_orbit_per_eV_per_atom": 0.29, "dimensions_of_bonding": 3, "is_polar": false, "nearest_neighbours_Å": {"Zn–Sb": 2.69, "Sn–Sb": 3.08}, "neighbours": {"Zn": "4 Sb at 2.69 to 2.74 Å and 3 Zn (2 at 2.90 and 1 at 3.12 Å)", "Sn": "6 Sb (3 at 3.08 and 3 at 3.11 Å) [octahedron]", "Sb": "4 Zn at 2.69 to 2.74 Å and 2 Sn at 3.08 and 3.11 Å"}, "shortest_distances_of_other_pairs_Å": {"Zn–Sn": 3.7}, "lowest_mixture_of_other_formulas": [{"formula": "ZnSnSb2", "space_group": "I-42d", "share_of_atoms": 0.571, "formation_energy_eV_per_atom": -0.083, "structure_is_from": "the Materials Project"}, {"formula": "ZnSb", "space_group": "Pbca", "share_of_atoms": 0.286, "formation_energy_eV_per_atom": -0.055, "structure_is_from": "the Materials Project"}, {"formula": "Zn", "share_of_atoms": 0.143}], "energy_above_that_mixture_meV_per_atom": 98}, "structure": {"cell": {"a": 7.431, "c": 22.341}, "sites": [["Zn", "18f", 0.0058, 0.3243, 0.4632], ["Sn", "6c", 0, 0, 0.3367], ["Sb", "18f", 0.004, 0.3441, 0.5855]], "relaxed_in": "r²SCAN+rVV10", "before_relaxation": {"source": "a calculated one from the Alexandria database", "space_group": "R-3", "cell": {"a": 7.542, "c": 22.732}, "sites": [["Zn", "18f", 0.0061, 0.3236, 0.4631], ["Sn", "6c", 0, 0, 0.3374], ["Sb", "18f", 0.0035, 0.345, 0.5856]]}}, "notes_on_the_results": {"notes": ["No lower state came from starting with parallel spins.", "Its electrons could fill whole bands, but these overlap the next by at least 0.93 eV."], "on_the_method": {"known_error": "On compounds with a large volume per atom in our tests, it missed measured formation enthalpies by 0.06 eV per atom and volumes by 1.7% on average. Its competing phases and elements may have used any of our builds. Put on one zero, their energies agreed within 0.13 meV per atom in nine of ten, but about one magnetic run in fifty ended in another state."}}, "run_times": {"relaxation_and_ground_state": ["The learned potential PET-MAD, first guess at the structure, which DFT may not use (14 atoms): 14 s on 4 vCPUs (AMD EPYC).", "r²SCAN+rVV10 single point, 2 runs (14 atoms): 17 s (100 k-points, light settings) and 27 s (25 k-points, spin-polarised) on 4 vCPUs (Intel Xeon).", "r²SCAN+rVV10 single point, 3 runs (14 atoms): from 9 s (320 k-points) to 12 s (100 k-points, spin-polarised, light settings) on 16 vCPUs, summing to 32 s.", "r²SCAN+rVV10 relaxation (14 atoms, 100 k-points, 6 steps): 13 s on 16 vCPUs (Intel Xeon).", "r²SCAN+rVV10 single point with band energies (14 atoms, 162 k-points, bands at 138 k-points): 13 s on 16 vCPUs (AMD EPYC).", "r²SCAN+rVV10 single point with density of states (14 atoms, 4×4×4 k-mesh, 8×8×8 k-mesh for the density of states): 12 s on 16 vCPUs (Intel Xeon).", "r²SCAN+rVV10+SOC single point with density of states (14 atoms, 4×4×4 k-mesh, 8×8×8 k-mesh for the density of states): 51 s on 16 vCPUs (Intel Xeon).", "Together these used 36 vCPU-minutes."]}}